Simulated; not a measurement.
{"formula": "ScMg4Zr2", "space_group": "I4/mmm", "property": "plasma frequency and Fermi velocity", "method": {"name": "r²SCAN", "program": "The DFT code and BoltzTraP2 26.3.1", "known_error": "In our tests on 28 metals, its plasma frequencies missed the measured ones by 13% in the median and were mostly too high, most of all in the magnets Fe and FeSn, at 1.7 and 2.6 times the measured."}, "notes": ["BoltzTraP2 interpolated the bands from 5124 irreducible k-points. The sums over the Fermi surface are at 300 K, without spin–orbit coupling. The plasma frequency is Drude's, unscreened. All electrons are taken to have one mean free path λ, which isn't calculated. Correlations that make electrons heavier are left out.", "These are the figures of the magnetic order that is given, and can change much with that order.", "The remaining notes are on the crystal's structure and ground state.", "r²SCAN can give a metal moments that are too large, or that the real one lacks, and can choose the wrong order."], "values": {"plasma_frequency_eV": 3.92, "rms_fermi_velocity_1e5_m_per_s": 4.12, "resistivity_times_mean_free_path_1e-16_ohm_m2": 15.0, "lowest_plasma_frequency_eV": 2.67, "highest_plasma_frequency_eV": 4.42, "resistivity_times_mean_free_path_along_best_axis_1e-16_ohm_m2": 12.1, "resistivity_times_mean_free_path_along_worst_axis_1e-16_ohm_m2": 28.9, "spin_polarisation_of_current_percent": -2}, "structure": {"cell": {"a": 3.185, "c": 31.51}, "sites": [["Sc", "2a", 0, 0, 0], ["Mg", "4e", 0, 0, 0.1404], ["Mg", "4e", 0, 0, 0.4285], ["Zr", "4e", 0, 0, 0.2853]], "relaxed_in": "r²SCAN", "starting_structure": "a calculated one from the Alexandria database"}, "ground_state": {"method": "r²SCAN", "program": "dft", "energy_above_hull_meV_per_atom": 15, "magnetic_order": "ferromagnetic", "kind_of_order_is_decided_in_this_method": false}, "notes_on_the_results": {"notes": ["The plasma frequency is 4.42 eV in the ab plane and 2.67 along c, with a root mean square of 3.92.", "The resistivity times λ is 12.1 × 10⁻¹⁶ Ω m² in the ab plane and 28.9 along c, with a harmonic mean of 15.0.", "The mean plasma frequency is 2.75 eV for the majority spin and 2.80 eV for the minority spin, which add in squares. In these sums the two spins have 0.51 and 0.28 states per eV and atom, with root-mean-square velocities of 3.61 and 4.90 × 10⁵ m/s. With one relaxation time, the current's spin polarisation is 2%, in favour of the minority spin.", "The remaining notes are on the crystal's structure and ground state.", "The crystal's relaxation began in space group C2/m with 7 atoms in the primitive cell, and ended within 0.03 Å of the higher symmetry of space group I4/mmm."]}, "run_times": {"this_property": ["r²SCAN single point with band energies, 11 runs (7 atoms, 624 k-points, spin-polarised): from 25 s to 74 s (both of those: bands at 320 k-points) on 16 vCPUs, summing to 8.6 min.", "BoltzTraP2, band interpolation and Boltzmann transport, 3 runs (7 atoms, 16 bands): from 8 s (290 irreducible k-points) to 21 s (1,801 irreducible k-points) on 4 vCPUs (AMD EPYC), summing to 38 s.", "BoltzTraP2, band interpolation and Boltzmann transport (7 atoms, 16 bands, 5,124 irreducible k-points): 64 s on 32 vCPUs (Intel Xeon).", "Together these used 2.9 vCPU-hours."]}}